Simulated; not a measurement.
{"formula": "I", "space_group": "Cmce", "property": "the electronic and static permittivities, Born charges and optical vibrations at Γ", "method": {"name": "the dielectric response, starting from the crystal as relaxed in B3LYP", "program": "our DFT code", "run_in": "B3LYP", "by_quantity": ["birefringence: B3LYP, of the electrons alone, at long wavelengths; in size", "refractive index: B3LYP, of the electrons alone, at long wavelengths"], "in_general": "Perturbation theory gives the electronic permittivity and, except in most magnets, the Born charges. Where it can't take the ground state's functional, another stands in. Harmonic vibrations give the ions' part. Against measurements, r²SCAN's electronic permittivity was typically 5% off (HSE06's 2%), at worst 31% high or 66% low, and the top frequency 3%. Across 120 crystals, r²SCAN's static permittivity was typically 4% off below 20, and 21% above. Our DFT code gives the electrons' response and force constants. A repeat uses VASP. Our own scripts take slopes where runs give only forces or Berry phases, impose symmetry and sum rules, find the modes, and apply Gonze and Lee's formulas.", "caveats": ["Our DFT code calculated the response to a field and the vibrations at Γ by perturbation theory in B3LYP, for the relaxed crystal. The force constants come from a coarser k-mesh than usual, and are corrected by the change that r²SCAN shows between the two. The field's k-mesh was a little too coarse. So the response is corrected by two thirds of the change that r²SCAN shows from that mesh to a converged one, since HSE06's electronic permittivity changed by about that share in our tests."]}, "caution": "Some of these results are doubtful; see the notes after them.", "values": {"electronic_permittivity": 3.13, "static_permittivity": null, "refractive_index": 1.77, "birefringence": 1.0, "lowest_optical_vibration_at_Γ_in_cm⁻¹": -20, "highest_vibration_at_Γ_without_the_longitudinal_shift_in_cm⁻¹": 185, "highest_vibration_at_Γ_with_the_longitudinal_shift_in_cm⁻¹": 185}, "structure": {"cell": {"a": 15.15, "b": 4.995, "c": 10.105}, "sites": [["I", "8f", 0, 0.14, 0.117]], "relaxed_in": "B3LYP", "starting_structure": "a measured one from the Crystallography Open Database"}, "notes_on_the_results": {"notes": ["Our DFT code calculated the response to a field and the vibrations at Γ by perturbation theory in B3LYP, for the relaxed crystal. The force constants come from a coarser k-mesh than usual, and are corrected by the change that r²SCAN shows between the two. The field's k-mesh was a little too coarse. So the response is corrected by two thirds of the change that r²SCAN shows from that mesh to a converged one, since HSE06's electronic permittivity changed by about that share in our tests. Uncorrected, its mean is 3.09.", "Electronic permittivity ε∞, with the ions held: 1.50 along a, 2.96 along b and 4.94 along c, with a mean of 3.13. Well below the gap and above the vibrations, the mean gives a refractive index of 1.770, and the birefringence is 1.000.", "Born charges in e, as means over directions: I 0.00 (principal values −1.13, 0.00 and +1.13).", "The static permittivity is too unsure to count as a result. A vibration at Γ is imaginary, at 20i cm⁻¹, so in B3LYP the crystal would distort, unless zero-point motion or heat holds it. The ions' response holds only at a minimum. Moving the atoms along the vibration at 20i cm⁻¹ would lower the space group to Cmc2_1. From the electrons and the real vibrations alone, the static permittivity would be 1.50 along a, 4.31 along b and 4.94 along c, with a mean of 3.58.", "Optical vibrations at Γ, without the longitudinal shift, in cm⁻¹: 20i*, 19, 27, 45, 45*, 55, 66, 179, 185. Those marked * are infrared-active. With the field that a long polar wave brings, the polar vibrations reach 55 cm⁻¹ at most, so the highest frequency is still the 185 of one that isn't polar."], "on_the_method": {"caveats": ["The static permittivity is too unsure to count as a result. A vibration at Γ is imaginary, at 20i cm⁻¹, so in B3LYP the crystal would distort, unless zero-point motion or heat holds it.", "Its layers, chains or molecules are all but unbound in this functional, so its volume probably depends on where the relaxation stopped."]}}, "run_times": {"this_calculation": ["Our DFT code, B3LYP DFPT Γ-point phonons with their ground state (4 atoms, 48 k-points): 8.3 min on 32 vCPUs (Intel Xeon).", "Our DFT code, r²SCAN DFPT Γ-point phonons with their ground state, 2 runs (4 atoms): 58 s (48 k-points) and 63 s (81 k-points) on 16 vCPUs (Intel Xeon).", "Our DFT code, B3LYP single point (4 atoms, 24 k-points): 57 s on 16 vCPUs (Intel Xeon).", "Our DFT code, B3LYP DFPT permittivity and Born charges with their ground state (4 atoms, 24 k-points): 9.4 min on 32 vCPUs (Intel Xeon).", "Our DFT code, r²SCAN DFPT permittivity and Born charges with their ground state (4 atoms, 24 k-points): 97 s on 4 vCPUs (Intel Xeon).", "Our DFT code, r²SCAN DFPT permittivity and Born charges with their ground state (4 atoms, 81 k-points, 160-point k-mesh for the field's response in a reduced basis): 2.7 min on 16 vCPUs (Intel Xeon).", "Together these used 11 vCPU-hours."]}}